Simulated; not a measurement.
{"formula": "CaNi4Ge6", "space_group": "I-42m", "property": "optical response and colour of a metal", "method": {"name": "r²SCAN", "program": "dft", "known_error": "In our tests on 21 metals, its reflectance near 633 nm missed the measured one by 4 percentage points in the median, but by 19 to 28 in copper, TiN and AuAl₂, and in an earlier test by 38 in VN."}, "notes": ["The spectrum is that of independent particles, without local fields or spin–orbit coupling. The free electrons' damping isn't calculated, but taken as 0.1 eV. The transitions between bands are smeared by 0.1 eV, and their lifetimes, which would smooth peaks and dips, are left out.", "A reflectance is a flat surface's at normal incidence, and the colour is that of its mirror reflection in daylight. They and ε are means over polarisations. The film is free-standing and has that mean ε, and the sunlight is AM1.5G. The sphere is far smaller than the wavelength, and a value for a range is a mean over photon energy.", "The lowest plasmon is taken as the first energy at which ε₁ rises through zero with an ε₂ under 2, or under 5 if that zero is sharp. The strongest peak of energy loss can lie far higher. Over 8 eV ε₁ often grazes zero, so the plasmon can be many eV wide, and another zero could have counted. Its energy hasn't been tested against measurement."], "values": {"unscreened_plasma_energy_of_free_electrons_eV": 3.7, "least_unscreened_plasma_energy_over_polarisations_eV": 3.5, "polarisation_of_plasmon_and_onset": "none, as they are those of the mean ε", "lowest_plasmon_eV": 16.84, "interband_onset_eV": null, "reflectance_percent": {"450 nm": 57, "550 nm": 56, "633 nm": 54, "650 nm": 54}, "permittivity_at_633_nm": {"ε1": 4.6, "ε2": 24}, "interband_ε2": {"0.5 eV": 103, "0.75 eV": 48, "1 eV": 30, "1.25 eV": 21, "1.5 eV": 18, "2 eV": 24, "3 eV": 17, "5 eV": 8.9}, "colour_CIELAB": {"L*": 79, "a*": -1, "b*": -1, "C*": 1}, "sunlight_absorbed_by_an_opaque_piece_percent": 41, "daylight_through_a_10_nm_film_percent": 18, "width_of_hyperbolic_range_eV": 0.0, "absorption_of_a_small_sphere_in_water_um2_per_um3": {"400 to 700 nm": 12, "700 to 1350 nm": 5.9}, "mean_interband_ε2_from_800_to_2500_nm": 37}, "structure": {"cell": {"a": 6.271, "c": 8.75}, "sites": [["Ca", "2a", 0, 0, 0], ["Ni", "8i", 0.1629, 0.1629, 0.4034], ["Ge", "4c", 0, 0.5, 0], ["Ge", "8i", 0.1956, 0.1956, 0.6865]], "relaxed_in": "r²SCAN", "starting_structure": "a calculated one from the Alexandria database"}, "ground_state": {"method": "r²SCAN", "program": "dft", "energy_above_hull_meV_per_atom": 95, "magnetic_order": "none"}, "notes_on_the_results": {"notes": ["The free electrons' plasma energy is 3.70 eV (3.8 across c and 3.5 along c). The mean ε₁ first rises through zero at 1.42 eV, but with an ε₂ of 18 that is too damped to count as a plasmon. The lowest zero that is sharp, or has little loss, is the plasmon at 16.84 eV.", "Up to 8 eV, the mean ε₂ of the transitions between bands has a local peak of 24 at 2.2 eV. It is already over 1 at 0.3 eV, the lowest energy that is looked at, so no onset is given. A clear window, in which it stays under 1 just above the plasmon, is looked for only where the plasmon lies under 5 eV.", "At 633 nm, depending on the polarisation, it reflects 55% across c and 52% along c, a contrast of 4 points by the unrounded values.", "The absorption of a small sphere of it in water has no strong, clear peak between 0.5 and 5 eV, but rises to 60 μm² per μm³ by 5 eV. The sphere's plasmon needs ε₁ near −3.5 and a small ε₂.", "From 2.27 eV to 2.77 eV, ε₁ is negative for one polarisation and positive for another, and that is the widest of several such stretches. But to count as hyperbolic it has to be larger in size than ε₂ in both, and no such range is 0.05 eV wide. Within that stretch it comes nearest at 2.39 eV, where ε is −1.5 + 22i across c and 1.6 + 24i along c."]}, "run_times": {"this_property": ["r²SCAN single point with independent-particle optics (11 atoms, 7×7×7 k-mesh, 162 bands, k·p interpolation between the k-points): 66 s on 4 vCPUs (AMD EPYC)."]}}